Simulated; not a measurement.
{"formula": "Y2ThSi4", "space_group": "Immm", "property": "optical response and colour of a metal", "method": {"name": "r²SCAN", "program": "dft", "known_error": "In our tests on 21 metals, its reflectance near 633 nm missed the measured one by 4 percentage points in the median, but by 19 to 28 in copper, TiN and AuAl₂, and in an earlier test by 38 in VN."}, "notes": ["The spectrum is that of independent particles, without local fields or spin–orbit coupling. The free electrons' damping isn't calculated, but taken as 0.1 eV. The transitions between bands are smeared by 0.1 eV, and their lifetimes, which would smooth peaks and dips, are left out.", "A reflectance is a flat surface's at normal incidence, and the colour is that of its mirror reflection in daylight. They and ε are means over polarisations. The film is free-standing and has that mean ε, and the sunlight is AM1.5G. The sphere is far smaller than the wavelength, and a value for a range is a mean over photon energy. The dip is the lowest clear local minimum from 390 to 750 nm, and its place is only rough.", "The lowest plasmon is taken as the first energy at which ε₁ rises through zero with an ε₂ under 2, or under 5 if that zero is sharp. The strongest peak of energy loss can lie far higher. Over 8 eV ε₁ often grazes zero, so the plasmon can be many eV wide, and another zero could have counted. Its energy hasn't been tested against measurement."], "structure": {"cell": {"a": 3.939, "b": 4.294, "c": 17.499}, "sites": [["Y", "4i", 0, 0, 0.1824], ["Th", "2b", 0, 0.5, 0.5], ["Si", "4i", 0, 0, 0.3509], ["Si", "4j", 0.5, 0, 0.4335]], "relaxed_in": "r²SCAN", "starting_structure": "a calculated one from the Alexandria database"}, "values": {"unscreened_plasma_energy_of_free_electrons_eV": 3.65, "least_unscreened_plasma_energy_over_polarisations_eV": 2.89, "polarisation_of_plasmon_and_onset": "along a", "lowest_plasmon_eV": 15.35, "interband_onset_eV": null, "reflectance_percent": {"450 nm": 39, "550 nm": 51, "633 nm": 56, "650 nm": 57}, "permittivity_at_633_nm": {"ε1": -3.9, "ε2": 18}, "dip_in_reflectance": {"wavelength_nm": 440, "reflectance_percent": 38}, "interband_ε2": {"0.5 eV": 37, "0.75 eV": 39, "1 eV": 34, "1.25 eV": 35, "1.5 eV": 30, "2 eV": 17, "3 eV": 12, "5 eV": 8.6}, "plasmonic_quality_−ε1/ε2_at_633_nm": 0.22, "colour_CIELAB": {"L*": 77, "a*": -1, "b*": 11, "C*": 11}, "sunlight_absorbed_by_an_opaque_piece_percent": 44, "daylight_through_a_10_nm_film_percent": 30, "width_of_hyperbolic_range_eV": 0.0, "absorption_of_a_small_sphere_in_water_um2_per_um3": {"400 to 700 nm": 16, "700 to 1350 nm": 4.6}, "mean_interband_ε2_from_800_to_2500_nm": 35}, "ground_state": {"method": "r²SCAN", "program": "dft", "energy_above_hull_meV_per_atom": 0, "magnetic_order": "none"}, "notes_on_the_results": {"notes": ["The free electrons' plasma energy is 3.65 eV (4.7 along a, 2.9 along b and 3.1 along c). The plasmon is given for light polarised along a, where the crystal conducts best. That polarisation's ε₁ first rises through zero at 1.07 eV, but with an ε₂ of 32 that is too damped to count as a plasmon. The lowest zero that is sharp, or has little loss, is the plasmon at 15.35 eV.", "Up to 8 eV, the mean ε₂ of the transitions between bands has a local peak of 17 at 3.6 eV. For light polarised along a, the ε₂ of the transitions between bands is already over 1 at 0.3 eV, the lowest energy that is looked at, so no onset is given. A clear window, in which it stays under 1 just above the plasmon, is looked for only where the plasmon lies under 5 eV.", "At 633 nm, by axis, ε is −7.7 + 20i along a, 3.1 + 15i along b and −7.2 + 18i along c. Depending on the polarisation, it reflects 62% along a, 45% along b and 61% along c, a contrast of 17 points.", "Between 0.5 and 5 eV, a small sphere of it in water absorbs with its most prominent peak at 2.69 eV, where its cross-section for each volume is 22 μm² per μm³ and ε is −2.7 + 10i for the polarisation that absorbs most. By 5 eV that cross-section has risen further, to 63. The sphere's plasmon needs ε₁ near −3.5 and a small ε₂.", "From 1.26 eV to 2.79 eV, ε₁ is negative for one polarisation and positive for another, and that is the widest of several such stretches. But to count as hyperbolic it has to be larger in size than ε₂ in both, and no such range is 0.05 eV wide. Within that stretch it comes nearest at 2.52 eV, where ε is −5.7 + 13i along a, 5.4 + 11i along b and −0.88 + 11i along c."]}, "run_times": {"this_property": ["r²SCAN single point with independent-particle optics (7 atoms, 432 k-points, 108-point k-mesh for the optics, 91 bands, k·p interpolation between the k-points): 70 s on 4 vCPUs (Intel Xeon)."]}}